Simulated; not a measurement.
{"formula": "LiCaYBr6", "space_group": "P-31c", "property": "point defect", "of": {"defect": "Tm on Ca's site"}, "method": {"name": "DD-RSH-CAM supercell at one k-point, with the atoms held where r²SCAN+rVV10 left them after a search in PBEsol, and corrected for its size, with the 4f electrons of Tm held in the core, as many as Tm³⁺ has", "program": "VASP 6.6.1, with our DFT code for the band gap and the permittivities, and pydefect 0.10.1 for the correction", "known_error": "This sort of defect wasn't checked systematically, but donors' levels deeper than 0.1 eV were 0.4 eV from measured ones on average, and anion vacancies' 0.2 eV; any level at which the 4f shell of Tm gains or loses an electron is missing, and so is any charge that needs one."}, "notes": ["Charges from +1 to −1 were calculated, in a supercell of 54 atoms whose images lie 12.0 Å apart. There, at one mean-value k-point, away from Γ, VASP relaxed ten defect structures with PBEsol, and then, with r²SCAN+rVV10, the best at each charge that the defect held. A relaxation stops, often at its first step in the second functional, once it is predicted to gain under 4 meV more in the first or 8 meV in the second, and that gain is counted. One that runs out of steps may have up to 50 meV left. The size correction (after Kumagai and Oba) uses a static permittivity of 8.3 to 8.7 by axis.", "VASP then ran DD-RSH-CAM on four of the defect's structures and on the perfect cell, with the atoms held. Those are the states that were stable in r²SCAN or might become so, and the hybrid hasn't tested any other charge. The valence-band top is the perfect cell's highest level, moved by r²SCAN's step from its k-point to the true top, and the gap of 6.8 eV is DD-RSH-CAM's by our DFT code. DD-RSH-CAM's share of exact exchange falls from 100% at short range to 30% at long range, which is the inverse of the crystal's electronic permittivity, and is half way between at 0.4 Å.", "The remaining notes are on the crystal's structure and ground state.", "The gap of a halide in r²SCAN+rVV10 is typically 25 to 35% too narrow, by our tests."], "caution": "Some of these results are doubtful; see the notes after them.", "values": {"stable_charges": null, "transition_levels": null}, "structure": {"cell": {"a": 6.932, "c": 12.756}, "sites": [["Li", "2c", "1/3", "2/3", 0.25], ["Ca", "2b", 0, 0, 0], ["Y", "2d", "2/3", "1/3", 0.25], ["Br", "12i", 0.0074, 0.3499, 0.127]], "relaxed_in": "r²SCAN+rVV10", "starting_structure": "a calculated one from the Alexandria database"}, "ground_state": {"method": "r²SCAN+rVV10", "program": "our DFT code", "energy_above_hull_meV_per_atom": 9, "magnetic_order": "none"}, "notes_on_the_results": {"notes": ["Its levels in DD-RSH-CAM aren't settled, since at a charge of −1 a carrier has a wide orbital, which in so small a cell gains up to 0.5 eV too much by exchange with itself.", "Counting from the valence-band top, the study from r²SCAN+rVV10's energies, in HSE06's gap of 5.2 eV, has (+1/0) at 4.38 eV. That puts (+1/0) 0.83 eV below HSE06's conduction-band bottom. That study's energy at a charge of 0 isn't plain r²SCAN's, whose self-interaction tends to spread a carrier. The trapped electron's energy is taken from its orbital, as calculated in the same structure without that carrier.", "These further numbers aren't settled. By DD-RSH-CAM's own states, at +1, 0 and −1, (+1/0) lies 1.06 eV below the conduction-band bottom, and (0/−1) lies 0.22 eV below the conduction-band bottom. The energy of so spread an electron depends on the cell. At its one k-point, the perfect crystal's lowest empty level lies 0.14 eV above the conduction-band bottom, and the electron gains up to 0.45 eV by exchange with itself."]}, "run_times": {"this_property": ["Our DFT code, r²SCAN DFPT permittivity and Born charges with their ground state (18 atoms, 32 k-points, further k-points of its own for the field's response): 17 s on 16 vCPUs (Intel Xeon).", "Our DFT code, RPA@r²SCAN dielectric matrix at one q-point with its ground state (18 atoms, 4 k-points, 2,215 empty bands, 100 eV screening cutoff): 3.6 min on 16 vCPUs (Intel Xeon).", "Our DFT code, DD-RSH-CAM single point (18 atoms, 12 k-points): 59 s on 16 vCPUs (Intel Xeon).", "Our DFT code, r²SCAN single point, 2 runs (18 atoms): 13 s (32 k-points) and 17 s (75 k-points) on 4 vCPUs (Intel Xeon).", "Our DFT code, r²SCAN single point with band energies (18 atoms, 32 k-points, bands at 25 k-points): 7 s on 16 vCPUs (Intel Xeon).", "Our DFT code, r²SCAN single point with band energies, 2 runs (18 atoms): 18 s (48 k-points, bands at 4 k-points) and 19 s (32 k-points, bands at 9 k-points) on 4 vCPUs (Intel Xeon).", "Our DFT code, HSE06 single point (18 atoms, 12 k-points): 29 s on 16 vCPUs (Intel Xeon).", "Our DFT code, r²SCAN DFPT Γ-point phonons, permittivity and Born charges with their ground state (18 atoms, 32 k-points, further k-points of its own for the field's response): 39 s on 16 vCPUs (Intel Xeon).", "pydefect, finite-size charge corrections, 19 runs: 2 to 4 s each on 4 vCPUs, summing to 51 s.", "Its runs, timed or not, include those on the perfect crystal, and the semilocal search for the defect's structures."]}}